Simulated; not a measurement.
{"formula": "Ti8CN7", "space_group": "Fm-3m", "property": "lattice thermal conductivity", "of": {"temperature_K": 300}, "method": {"name": "the phonons' Boltzmann equation with three-phonon, four-phonon and isotope scattering but none by electrons, and wave-like tunnelling between branches, on forces from r²SCAN", "program": "The DFT code, phono3py 4.13 and FourPhonon 1.3, with our own scripts for the force constants", "known_error": "In our test on six metals, against the lattice's part in published calculations that have the electrons' scattering, three came within 15% and three were about 2 to 4 times too high, and four carbides and nitrides that we checked for their high values were 4 to 9 times too high."}, "notes": ["The conductivity is the ordered model's. Scattering by disorder is left out, so the disordered alloy's may be several times lower, above all where it mixes unlike masses.", "The conductivity is a mean over directions, for the perfect lattice as it is at 0 K, whether or not that survives to this temperature.", "The force constants were fitted to the forces in 40 randomly displaced supercells, without the long-range forces of Born charges, which need a gap.", "In r²SCAN the crystal has no gap, or one of under 0.1 eV. Heat that electrons carry, which is most of a good metal's, is left out, and so is their scattering of phonons. In our test, InAs, InSb and black phosphorus, whose calculated gaps are under 0.1 eV, came within 13% of their measured conductivities. Cu, TiC and θ-TaN came within 15% of the lattice's part in published calculations that have that scattering, but W was 4 times as high. Al was about 2 to 3.5 times as high as published even without it. TiN, HfN, TaC and NbC, which were checked for their high values, were 4 to 9 times as high as published lattice parts.", "The strongest bonds set the cubic forces' share, which says little of a loosely held atom.", "The carriers' medians are weighted by the heat that each mode carries, and that of the free path needn't be the product of the other two. These medians follow whichever modes still carry the heat, so more scattering can raise them.", "Branches are counted from the lowest at each wavevector.", "The phonons' mesh has 343 wavevectors, and a listed mode's share of the heat is that of all its equivalent wavevectors together. The modes nearest Γ also stand for the longer waves that the mesh misses, so their shares, and those of the lowest frequencies, depend on the mesh.", "Tunnelling between branches is in the conductivity, and is left out of the shares of the heat and of the medians. Tunnelling isn't calculated again for any figure in grains, with one isotope or without four-phonon scattering.", "The grains' walls are taken to scatter every phonon.", "This cell is nearly made up of copies of a smaller one, whose branches it folds together, so tunnelling's share isn't settled. In our test, on structures that a learned potential relaxed and with its forces, practically pure MgO, Si and AlN in cells of 16 to 64 atoms got 11 to 25% less conductivity than in their own cells, and up to 22% of it counted as tunnelling, against under 1%.", "The heat capacity and the diffusivity too are the vibrations' alone.", "The supercells' electrons are smeared by 0.2 eV, which weakens any anomaly that comes from the Fermi surface.", "Wavevectors q are in the reciprocal axes of the conventional cell."], "caution": "Some of these results are doubtful; see the notes after them.", "structure": {"cell": {"a": 8.488}, "sites": [["Ti", "8c", 0.25, 0.25, 0.25], ["Ti", "24e", 0.2475, 0, 0], ["C", "4a", 0, 0, 0], ["N", "4b", 0.5, 0.5, 0.5], ["N", "24d", 0, 0.25, 0.25]], "relaxed_in": "r²SCAN", "starting_structure": "an ordered model of a disordered alloy, made by putting other elements into a structure from the Materials Project or the Crystallography Open Database and relaxing it with the learned potential PET-OMat"}, "values": {"conductivity_W_per_m_K": 45, "isotopically_pure_conductivity_W_per_m_K": 49, "conductivity_in_100_nm_grains_W_per_m_K": 17, "lattice_thermal_diffusivity_mm2_per_s": 14, "isochoric_heat_capacity_MJ_per_m3_K": 3.15, "heat_carriers": {"median_free_path_nm": 240, "median_speed_km_per_s": 5.7, "median_lifetime_ps": 30, "percent_of_heat_capacity_that_carries_half_the_heat": 0.71}, "frequency_below_which_heat_is_carried_cm-1": {"50%": 151, "90%": 209}, "percent_of_heat_by_frequency_cm-1": {"0 to 75": 13, "75 to 100": 20, "100 to 125": 4, "125 to 150": 12, "150 to 175": 17, "175 to 200": 23, "200 to 225": 4, "225 to 250": 4, "over 250": 4}, "percent_of_heat_by_branch": {"1": 20, "2": 27, "3": 39, "4": 2, "5": 2, "6": 2, "7 to 48": 9}, "modes_that_carry_the_most_heat": [{"branch": 3, "at": "q = (1/7, 1/7, 1/7)", "equivalent_wavevectors": 8, "frequency_cm-1": 96, "speed_km_per_s": 9.7, "lifetime_ps": 63, "percent_of_heat": 15.2}, {"branch": 3, "at": "q = (3/7, 1/7, 1/7)", "equivalent_wavevectors": 24, "frequency_cm-1": 176, "speed_km_per_s": 8.0, "lifetime_ps": 29, "percent_of_heat": 9.7}, {"branch": 3, "at": "q = (2/7, 2/7, 0)", "equivalent_wavevectors": 12, "frequency_cm-1": 154, "speed_km_per_s": 9.0, "lifetime_ps": 35, "percent_of_heat": 8.0}, {"branch": 2, "at": "q = (4/7, 2/7, 0)", "equivalent_wavevectors": 24, "frequency_cm-1": 142, "speed_km_per_s": 5.1, "lifetime_ps": 55, "percent_of_heat": 6.8}, {"branch": 1, "at": "q = (2/7, 0, 0)", "equivalent_wavevectors": 6, "frequency_cm-1": 66, "speed_km_per_s": 5.7, "lifetime_ps": 86, "percent_of_heat": 5.0}, {"branch": 2, "at": "q = (2/7, 0, 0)", "equivalent_wavevectors": 6, "frequency_cm-1": 66, "speed_km_per_s": 5.7, "lifetime_ps": 86, "percent_of_heat": 5.0}, {"branch": 1, "at": "q = (2/7, 2/7, 0)", "equivalent_wavevectors": 12, "frequency_cm-1": 93, "speed_km_per_s": 5.7, "lifetime_ps": 48, "percent_of_heat": 4.5}, {"branch": 2, "at": "q = (4/7, 4/7, 0)", "equivalent_wavevectors": 12, "frequency_cm-1": 177, "speed_km_per_s": 4.8, "lifetime_ps": 73, "percent_of_heat": 3.8}], "heat_capacity_weighted_anharmonic_linewidth_percent_of_frequency": 1.0, "cubic_forces_at_classical_thermal_displacements_percent_of_harmonic": 13, "four_phonon_percent_of_heat_carrying_phonons_scattering": 7, "tunnelling_percent_of_conductivity": null}, "ground_state": {"method": "r²SCAN", "program": "dft", "energy_above_hull_meV_per_atom": 1, "magnetic_order": "none"}, "notes_on_the_results": {"notes": ["Its phonons live so long that scattering by electrons, which is left out, may well dominate. So the conductivity may be several times too high, and fall too fast with temperature.", "The conductivity would be 9% higher without four-phonon scattering, and unchanged in the relaxation-time approximation.", "Our own correction for the longest sound waves, which phono3py's mesh samples poorly, gives 16% of the conductivity.", "A separate calculation of its harmonic spectrum, by frozen waves, found no imaginary mode at its own wavevectors."]}, "run_times": {"this_property": ["Drawing of randomly displaced supercells: 1 s on 4 vCPUs (AMD EPYC).", "r²SCAN single point, 44 runs: from 24 s (48 atoms, 36 k-points) to 2.2 min (80 atoms, 72 k-points) on 16 vCPUs (AMD EPYC), summing to 60 min.", "phono3py and FourPhonon, phonon Boltzmann transport with three-phonon scattering and randomly sampled four-phonon processes, after a fit of force constants to given forces (16 atoms, 343 three-phonon q-points): 66 s on 16 vCPUs (AMD EPYC).", "Together these used 16 vCPU-hours."]}}